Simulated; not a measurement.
{"formula": "FrKMnBr4", "space_group": "P2_1/m", "property": "magnetocrystalline anisotropy and orbital moments", "method": {"name": "r²SCAN with spin–orbit coupling, in the projected form, by second variation", "program": "dft", "known_error": "On insulators with first-row d³ or high-spin d⁵ ions in our tests, it missed the measured anisotropy by up to 0.35 meV per magnetic atom. On eight of those in the DFT code, second variation missed by up to 0.13 meV, which was half of that crystal's measured value, and gave the wrong sign for one with a tiny anisotropy. r²SCAN has no unique form for spins that can tilt. On 60 random magnets with small cells, in the DFT code but with older PAW data and coarser k-meshes, the spin–orbit part in its multicollinear form, which we trust less, differed from the projected form's by a median of 21%, and had the other sign for 6. In the projected form, second variation came within 10% of self-consistent runs for 56 of the 58 of those that had both."}, "notes": ["These values belong to the calculated collinear order, which may well not be the real one, and another order would have others.", "In the calculated order, spins are opposed in all of the Mn–Mn pairs at 6.13 Å and in none at 6.72 Å. The real crystal's pattern can be another.", "With so heavy an element, second variation can be a third off a self-consistent result.", "The anisotropy is for 0 K, and includes the dipolar energy. We haven't tested the orbital moments against measurements.", "An element's sites are numbered as they come in the structure.", "The remaining notes are on the crystal's structure and ground state.", "Nearly all the compounds of Fr from which the hull is built are copies of like elements' compounds, so a missing competing phase is likelier than usual.", "In our tests on five chlorides and bromides, the gap in r²SCAN with a U was up to 1.5 eV too narrow.", "r²SCAN+U+rVV10 can choose the wrong magnetic order, or give one to a crystal that really has none."], "caution": "Some of these results are doubtful; see the notes after them.", "structure": {"cell": {"a": 6.721, "b": 7.623, "c": 10.629, "beta": 113.78}, "sites": [["Fr", "2e", 0.1845, 0.25, 0.4114], ["K", "2e", 0.3091, 0.25, 0.9676], ["Mn", "2e", 0.6741, 0.25, 0.7925], ["Br", "2e", 0.8809, 0.25, 0.6455], ["Br", "2e", 0.8879, 0.25, 0.0469], ["Br", "4f", 0.5669, 0.0127, 0.2556]], "relaxed_in": "r²SCAN+U+rVV10 (U = 1.7 eV on Mn)", "starting_structure": "a guess, made by putting other elements into another crystal's structure, with its cell estimated from like compounds, by learned potentials and a fit to DFT's volumes"}, "values": {"anisotropy_constant_MJ_per_m3": 0.019, "anisotropy_energy_meV_per_magnetic_atom": 0.029, "easy_axis": "[1 0 0.52]", "hard_axis": "[1 0 −1]", "direction_is_clear_of_the_known_error": false, "orbital_moments_μB": {"spins along [1 0 0.52]": {"Mn": 0.015, "Br3": 0.002}, "spins along b": {"Mn": 0.014, "Br3": 0.002}}}, "ground_state": {"method": "r²SCAN+U+rVV10", "program": "dft", "energy_above_hull_meV_per_atom": 44, "magnetic_order": "antiferromagnetic"}, "notes_on_the_results": {"notes": ["Spin–orbit coupling is added to the collinear state by second variation. In r²SCAN the spin moments within atomic spheres are Mn ±4.31, Br1 ±0.04, Br2 ±0.04, Br3 ±0.04 μB. This calculation leaves out the U, so its moments and gap differ from the ground state's. Without spin–orbit coupling, and on a rough k-mesh, the gap is about 3.6 eV.", "The easiest direction comes out as [1 0 0.52]. Spins along b cost 0.0288 meV per magnetic atom more, and along [1 0 −1], the hardest, 0.0989. The barrier between the first two is K = 0.0185 MJ/m³. K is less than semilocal functionals usually miss by in an insulator, so which direction is easier isn't settled.", "In meV per magnetic atom, the energy along b less that along [1 0 0.52] is made of +0.0323 from spin–orbit coupling in second variation and −0.0036 from the dipolar fields between the atoms (without a sample's shape). Half the change in each element's spin–orbit energy is Fr +0.0068, K −0.0001, Mn +0.0183, Br +0.0071. That splits what two elements cause together equally between them, and would add up to the first part if second order were exact.", "Orbital moments are means over a site's atoms, projected on orthogonalised (Löwdin) atomic orbitals, in second variation, and positive where parallel to the atom's spin.", "The dipolar part is summed over the spin density of the run without spin–orbit coupling. It leaves out each atom's field on itself, taking an atom to be all the points that lie nearest to it. With touching spheres as the atoms, it would be −0.0030 meV per magnetic atom, in place of −0.0036.", "In its projected form, r²SCAN sees the spin density only along the direction that is being tested, so a tilt of the spins away from that direction has no exchange field.", "The finest k-mesh has 192 points, with a smearing of 0.05 eV. The directions are compared by their free energies at that smearing. The PAW data and the cutoff, of 528 eV, are the defaults of the DFT code.", "The remaining notes are on the crystal's structure and ground state.", "The crystal's relaxation moved far from the starting structure."]}, "run_times": {"this_property": ["r²SCAN single point (14 atoms, 24 k-points, spin-polarised): 36 s on 4 vCPUs (Intel Xeon).", "NumPy and SciPy, dipolar sum over the spin density: 22 s on 4 vCPUs (Intel Xeon).", "r²SCAN single point with force-theorem magnetic anisotropy, continued from the converged state, 2 runs (14 atoms, 24 k-points, spin-polarised): 82 s and 4.5 min (192-point k-mesh for the non-self-consistent bands) on 4 vCPUs (Intel Xeon).", "Together these used 27 vCPU-minutes."]}}